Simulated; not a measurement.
{"formula": "Sr2Ru2GeSi", "space_group": "P4mm", "property": "relaxed structure and formation energy", "method": {"name": "r²SCAN", "program": "dft", "known_error": "On layered and molecular crystals in our tests, it missed measured formation enthalpies by 0.09 eV per atom on average, and without dispersion forces made volumes 4% too large. Its competing phases and elements may have used any of our builds. Put on one zero, their energies agreed within 0.13 meV per atom in nine of ten, but about one magnetic run in fifty ended in another state."}, "notes": ["A learned potential took the relaxation's first steps, and DFT finished it. No distortion of lower symmetry was looked for, except any that an order of spins or orbitals brings, so the crystal may be unstable against one.", "The hull is built from a list of measured and predicted phases of these elements, in the same method. Most of those were relaxed by a learned potential and then loosely by DFT, which in a few left the potential's cell as it was.", "In our tests the cohesive energies of 22 transition metals missed by 0.4 eV per atom on average, and a compound carries its elements' errors in proportion.", "The states at the Fermi level are averaged over about 0.1 eV.", "A label such as Sr1 counts that element's sites, in the structure's order.", "Our list of phases has no other structure of this formula, so none was compared."], "values": {"formation_energy_eV_per_atom": -0.586, "energy_above_hull_meV_per_atom": 25, "cohesive_energy_eV_per_atom": 4.71, "band_gap_eV": 0.0, "states_at_fermi_level_per_eV_per_atom": 0.26, "unenhanced_sommerfeld_coefficient_mJ_per_K2_per_mol_of_atoms": 0.61, "density_g_per_cm3": 5.66, "volume_Å3_per_atom": 23.36, "magnetic_order": "none", "dimensions_of_bonding": 2, "is_polar": true, "nearest_neighbours_Å": {"Ru–Si": 2.4, "Ru–Ge": 2.48, "Sr–Ru": 3.15}, "neighbours": {"Sr1": "4 Ru at 3.15 Å, 4 Si at 3.30 Å and 2 Ge at 3.50 and 3.99 Å", "Sr2": "4 Ru at 3.17 Å, 4 Ge at 3.25 Å and 1 Si at 3.36 Å", "Ru": "2 Si at 2.40 Å, 2 Ge at 2.48 Å, 4 Ru at 3.06 Å and 4 Sr (2 at 3.15 and 2 at 3.17 Å)", "Ge": "4 Ru at 2.48 Å, 6 Sr (4 at 3.25, 1 at 3.50 and 1 at 3.99 Å) and 4 Si at 3.80 Å", "Si": "4 Ru at 2.40 Å and 5 Sr (4 at 3.30 and 1 at 3.36 Å)"}, "lowest_mixture_of_other_formulas": [{"formula": "SrRu2Si2", "space_group": "Fddd", "share_of_atoms": 0.417, "formation_energy_eV_per_atom": -0.759, "structure_is_from": "Alexandria"}, {"formula": "Sr2Ge", "space_group": "Pnma", "share_of_atoms": 0.25, "formation_energy_eV_per_atom": -0.649, "structure_is_from": "the Materials Project"}, {"formula": "SrRuGe", "space_group": "P4/nmm", "share_of_atoms": 0.25, "formation_energy_eV_per_atom": -0.529, "structure_is_from": "OQMD"}, {"formula": "Ru", "share_of_atoms": 0.083}], "energy_above_that_mixture_meV_per_atom": 25}, "structure": {"cell": {"a": 4.326, "c": 7.489}, "sites": [["Sr", "1a", 0, 0, 0], ["Sr", "1b", 0.5, 0.5, 0.3849], ["Ru", "2c", 0.5, 0, 0.6946], ["Ge", "1a", 0, 0, 0.5323], ["Si", "1b", 0.5, 0.5, 0.8329]], "relaxed_in": "r²SCAN", "before_relaxation": {"source": "a calculated one from the Open Quantum Materials Database", "space_group": "P4mm", "cell": {"a": 4.359, "c": 7.309}, "sites": [["Sr", "1a", 0, 0, 0], ["Sr", "1b", 0.5, 0.5, 0.3706], ["Ru", "2c", 0.5, 0, 0.6882], ["Ge", "1a", 0, 0, 0.5191], ["Si", "1b", 0.5, 0.5, 0.8332]]}}, "notes_on_the_results": {"notes": ["The strongest bonds, judged by their lengths, form layers, and the shortest contact between those is Sr–Ge at 3.99 Å.", "The formation energy is relative to fcc Sr (ferromagnetic in r²SCAN, unlike the real metal; the moments lower that metal by about 8 meV per Sr atom), hcp Ru, diamond Ge and diamond Si.", "No lower state came from starting with parallel spins.", "It has no gap, as the valence and conduction bands overlap, by at least 0.40 eV."]}, "run_times": {"relaxation_and_ground_state": ["The learned potential PET-MAD, first guess at the structure, which DFT may not use (6 atoms): 11 s on 4 vCPUs (AMD EPYC).", "r²SCAN single point, 5 runs (6 atoms): from 8 s (216 k-points, light settings) to 16 s (640 k-points) on 4 vCPUs (AMD EPYC), summing to 61 s.", "r²SCAN relaxation (6 atoms, 294 k-points, 7 steps): 24 s on 4 vCPUs (AMD EPYC).", "r²SCAN single point with band energies, 2 runs (6 atoms, 384 k-points): 16 s (bands at 25 k-points) and 19 s (bands at 160 k-points) on 4 vCPUs (AMD EPYC).", "r²SCAN single point with band energies (6 atoms, 384 k-points, bands at 494 k-points): 13 s on 16 vCPUs (AMD EPYC).", "Together these used 12 vCPU-minutes."]}}